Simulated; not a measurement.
{"formula": "Rb3NbTe3Se", "space_group": "R3m", "property": "refractive index and optical absorption", "method": {"name": "r²SCAN+rVV10 by independent particles, moved to HSE06's gap, without excitons, local fields, phonons or spin–orbit coupling", "program": "dft", "known_error": "In our tests on 54 crystals with direct gaps over 1.2 eV, it missed the refractive index measured below the gap by 3% on average, while Abbe numbers were about a quarter too high, and absorption near the edge was often only half the measured."}, "notes": ["If p, d or f levels of Te form a band edge, spin–orbit coupling mixes them, which can brighten a weak or forbidden transition, though not one that parity forbids, and can shrink the spread between polarisations.", "The onsets share the error of HSE06's gap. In our tests on 150 semiconductors to which it gave 1 to 4 eV, HSE06 missed the measured gap by 0.3 eV on average, and was up to about 1 eV too narrow in ionic ones.", "Coordinates of k are in the reciprocal axes of the conventional cell.", "The remaining notes are on the crystal's structure and ground state.", "The gap in r²SCAN+rVV10 is typically 20 to 30% too narrow, by our tests.", "With spin–orbit coupling a gap in r²SCAN+rVV10 is usually too narrow, so it needn't be nearer the real one than the gap without."], "caution": "Some of these results are doubtful; see the notes after them.", "values": {"refractive_index_at_long_wavelengths": 2.34, "electronic_permittivity": 5.47, "refractive_index_at_589_nm": 2.9, "refractive_index_at_589_nm_by_polarisation": {"across c": 3.01, "along c": 2.68}, "birefringence_at_long_wavelengths": 0.107, "birefringence_at_589_nm": 0.331, "abbe_number": null, "onset_of_direct_absorption_at_1_per_μm_eV": 1.87, "onset_above_band_gap_eV": 0.03, "onset_of_direct_absorption_at_10_per_μm_eV": 2.28, "direct_absorption_at_589_nm_per_μm": 3.7, "efficiency_of_an_ideal_solar_cell_0.5_μm_thick_by_direct_absorption_percent": 24.7}, "structure": {"cell": {"a": 12.4, "c": 7.259}, "sites": [["Rb", "9b", 0.1542, 0.8458, 0], ["Nb", "3a", 0, 0, 0.6261], ["Te", "9b", 0.117, 0.883, 0.5126], ["Se", "3a", 0, 0, 0.9527]], "relaxed_in": "r²SCAN+rVV10", "starting_structure": "a calculated one from the Open Quantum Materials Database"}, "ground_state": {"method": "r²SCAN+rVV10", "program": "dft", "energy_above_hull_meV_per_atom": 34, "magnetic_order": "none"}, "notes_on_the_results": {"notes": ["Every transition is moved up by 0.42 eV, which makes the least direct gap 1.85 eV, as in HSE06. That is also its band gap.", "The transition across r²SCAN+rVV10's least direct gap, at the zone-boundary point k = (0, 1, 0.5), is weak: its Kane energy 2|p|²/m is 0.76 eV, as a mean over polarisations (1.1 across c and 0.00 along c). That is summed over the 2 transitions within about 0.03 eV of the lowest. The first transition at that point whose mean Kane energy is 1 eV or more lies 0.28 eV higher.", "Some polarisation reaches 1 per μm at 1.86 eV, and at 2.12 eV all of them do, a spread of 0.26 eV. By axis, it is first reached at 1.86 eV across c and 2.12 eV along c.", "Up to 9 eV, the mean ε₂, smoothed by 0.1 eV, has 5 peaks, of which the lowest in energy and the most prominent are 4.9 at 2.9 eV, 6.6 at 3.6 eV, 6.6 at 4.2 eV and 5.3 at 5.7 eV.", "Light of 589 nm lies above the direct gap, so the index there is the real part of a complex one, which we haven't tested and which can change fast with the wavelength. The mean index doesn't rise from 656 nm to 486, where it is 2.76 and 2.75, so it has no Abbe number.", "Sunlight (AM1.5G) offers 18.4 mA/cm² above the band gap of 1.85 eV, of which a film 500 nm thick on a mirror, with no reflection at its front, absorbs 17.4. With only the radiative loss of a perfect absorber with that gap, a film's efficiency would be 24.7%.", "Spin–orbit coupling, which is left out, narrows the least direct gap by 0.12 eV, and may move the onsets by as much."]}, "run_times": {"this_property": ["HSE06 single point (8 atoms, 4×4×4 k-mesh): 18 s on 16 vCPUs (AMD EPYC).", "r²SCAN+rVV10 single point with independent-particle optics (8 atoms, 4×4×4 k-mesh, 111 bands, k·p interpolation between the k-points): 36 s on 4 vCPUs (AMD EPYC).", "r²SCAN+rVV10 single point with independent-particle optics (8 atoms, 4×4×4 k-mesh, 1 k-point for the optics, 20 empty bands): 33 s on 4 vCPUs (AMD EPYC).", "Together these used 9.4 vCPU-minutes."]}}